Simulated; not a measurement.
{"formula": "YScOsO6", "space_group": "P-31c", "property": "relaxed structure and formation energy", "method": {"name": "r²SCAN", "program": "dft", "known_error": "On oxides and halides in our tests, it missed measured formation enthalpies by 0.07 eV per atom and volumes by 1% on average. Its competing phases and elements may have used any of our builds. Put on one zero, their energies agreed within 0.13 meV per atom in nine of ten, but about one magnetic run in fifty ended in another state."}, "notes": ["A learned potential took the relaxation's first steps, and DFT finished it. No distortion of lower symmetry was looked for, except any that an order of spins or orbitals brings, so the crystal may be unstable against one.", "The values with spin–orbit coupling rest on a further run, with no atom moved and the spins started along c. All the others leave it out.", "The hull is built from a list of measured and predicted phases of these elements, in the same method. Most of those were relaxed by a learned potential and then loosely by DFT, which in a few left the potential's cell as it was.", "In our tests the cohesive energies of 22 transition metals missed by 0.4 eV per atom on average, and a compound carries its elements' errors in proportion.", "The states at the Fermi level are averaged over about 0.1 eV.", "Our list of phases has no other structure of this formula, so none was compared.", "Without a U, r²SCAN can turn an insulating oxide or halide with moments into a metal.", "The magnetic orders were compared without spin–orbit coupling, which is strong on Os, and can change which is lowest.", "r²SCAN can give a metal moments that are too large, or that the real one lacks, and can choose the wrong order."], "caution": "Some of these results are doubtful; see the notes after them.", "values": {"formation_energy_eV_per_atom": -2.619, "energy_above_hull_meV_per_atom": 44, "cohesive_energy_eV_per_atom": 6.32, "band_gap_eV": 0.0, "states_at_fermi_level_per_eV_per_atom": 0.39, "unenhanced_sommerfeld_coefficient_mJ_per_K2_per_mol_of_atoms": 0.91, "density_g_per_cm3": 6.11, "volume_Å3_per_atom": 12.68, "magnetic_order": "ferromagnetic", "kind_of_order_is_decided_in_this_method": true, "net_moment_μB_per_formula_unit": 2.0, "formation_energy_with_spin_orbit_eV_per_atom": -2.623, "band_gap_with_spin_orbit_eV": 0.0, "states_at_fermi_level_with_spin_orbit_per_eV_per_atom": 0.45, "dimensions_of_bonding": 3, "is_polar": false, "nearest_neighbours_Å": {"Os–O": 1.92, "Sc–O": 2.09, "Y–O": 2.29}, "neighbours": {"Y": "6 O at 2.29 Å [YO₆ octahedron]", "Sc": "6 O at 2.09 Å [ScO₆ octahedron, angles 78 to 96°]", "Os": "6 O at 1.92 Å [OsO₆ octahedron]", "O": "1 Os at 1.92 Å, 1 Sc at 2.09 Å and 1 Y at 2.29 Å"}, "shortest_distances_of_other_pairs_Å": {"Sc–Os": 3.02, "Y–Sc": 3.86, "Y–Os": 3.86}, "lowest_mixture_of_other_formulas": [{"formula": "YOsO4", "space_group": "P-1", "share_of_atoms": 0.333, "formation_energy_eV_per_atom": -2.334, "structure_is_from": "our own calculations"}, {"formula": "Sc2O3", "space_group": "Ia-3", "share_of_atoms": 0.278, "formation_energy_eV_per_atom": -3.857, "structure_is_from": "the Materials Project"}, {"formula": "Y3OsO7", "space_group": "C222_1", "share_of_atoms": 0.204, "formation_energy_eV_per_atom": -3.063, "structure_is_from": "Alexandria"}, {"formula": "OsO4", "space_group": "C2/c", "share_of_atoms": 0.185, "formation_energy_eV_per_atom": -1.023, "structure_is_from": "the Materials Project"}], "energy_above_that_mixture_meV_per_atom": 44}, "structure": {"cell": {"a": 5.239, "c": 9.605}, "sites": [["Y", "2b", 0, 0, 0], ["Sc", "2c", "1/3", "2/3", 0.25], ["Os", "2d", "2/3", "1/3", 0.25], ["O", "12i", 0.0255, 0.3676, 0.638]], "relaxed_in": "r²SCAN", "before_relaxation": {"source": "a calculated one from the Alexandria database", "space_group": "P-31c", "cell": {"a": 5.285, "c": 9.729}, "sites": [["Y", "2b", 0, 0, 0], ["Sc", "2c", "1/3", "2/3", 0.25], ["Os", "2d", "2/3", "1/3", 0.25], ["O", "12i", 0.0243, 0.3661, 0.6382]]}}, "notes_on_the_results": {"notes": ["Through its 6 O, Y shares corners with 6 Sc and 6 Os. Through its 6 O, Sc shares edges with 3 Os, and corners with 6 Y. Through its 6 O, Os shares edges with 3 Sc, and corners with 6 Y.", "The formation energy is relative to hcp Y (ferromagnetic in r²SCAN, unlike the real metal; the moments lower that metal by about 40 meV per Y atom), hcp Sc (ferromagnetic in r²SCAN, unlike the real metal; the moments lower that metal by about 40 meV per Sc atom), hcp Os and O₂ molecules.", "The Os ions lie on a symmetry axis and, by a rough count from the net moment, may have their d level partly filled. Uniform strains that split it led to no clearly lower state, but no run started from a Jahn–Teller distortion that alternates from ion to ion. So r²SCAN could have missed a gap that needs such a distortion, or an order of the orbitals or charges."]}, "run_times": {"relaxation_and_ground_state": ["The learned potential PET-MAD, first guess at the structure, which DFT may not use (18 atoms): 9 s on 4 vCPUs (AMD EPYC).", "r²SCAN single point, 5 runs (18 atoms): from 15 s (150 k-points, light settings) to 44 s (150 k-points, spin-polarised, light settings) on 4 vCPUs (Intel Xeon), summing to 1.9 min.", "r²SCAN single point, 11 runs (spin-polarised): from 11 s (18 atoms, 108 k-points, light settings) to 2.2 min (36 atoms, 300 k-points) on 16 vCPUs (Intel Xeon), summing to 8.2 min.", "r²SCAN relaxation, 2 runs (spin-polarised): 23 s (18 atoms, 196 k-points, 5 steps) and 1.9 min (36 atoms, 90 k-points, 7 steps) on 16 vCPUs (Intel Xeon).", "r²SCAN single point with band energies, 2 runs (18 atoms, 600 k-points, spin-polarised): 35 s (bands at 21 k-points) and 39 s (bands at 144 k-points) on 16 vCPUs (Intel Xeon).", "r²SCAN single point with density of states (18 atoms, 108 k-points, 864-point k-mesh for the density of states, spin-polarised): 11 s on 16 vCPUs (Intel Xeon).", "r²SCAN+SOC single point with density of states (18 atoms, 108 k-points, 864-point k-mesh for the density of states): 62 s on 16 vCPUs (Intel Xeon).", "Together these used 3.6 vCPU-hours."]}}